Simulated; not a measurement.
{"formula": "Y12Ni6Pb", "space_group": "Im-3", "property": "magnetic ground state among collinear orders", "method": {"name": "r²SCAN", "program": "dft", "known_error": "On metals of V to Ni other than oxides and halides in our tests, it told rightly whether a magnet has a net moment or is an antiferromagnet in 82 of 96, made strong magnets' net moments 14% too large on average, and gave moments to 13 of 22 that have no magnetic order. Its competing phases and elements may have used any of our builds. Put on one zero, their energies agreed within 0.13 meV per atom in nine of ten, but about one magnetic run in fifty ended in another state."}, "notes": ["The moments are spins alone, and a site's is that within a sphere whose radius is about 0.4 of its atom's shortest bond.", "The values with spin–orbit coupling rest on a further run, with no atom moved and the spins started along c. All the others leave it out."], "caution": "Some of these results are doubtful; see the notes after them.", "structure": {"cell": {"a": 9.753}, "sites": [["Y", "24g", 0, 0.1895, 0.3053], ["Ni", "12e", 0.1199, 0, 0.5], ["Pb", "2a", 0, 0, 0]], "relaxed_in": "r²SCAN", "starting_structure": "a calculated one from the Materials Project"}, "values": {"magnetic_order": "ferromagnetic", "kind_of_order_is_decided_in_this_method": false, "net_moment_μB_per_formula_unit": 1.8, "magnetisation_T": 0.045, "site_moments_μB": {"Ni": 0.09}, "spin_polarisation_at_fermi_level_percent": -15, "with_spin_orbit": {"net_spin_moment_μB_per_formula_unit": 1.82}, "without_it_on_the_same_k_points": {"net_spin_moment_μB_per_formula_unit": 1.83}, "list_of_orders": [{"order": "parallel spins", "energy_meV_per_magnetic_atom": 0}, {"order": "no moments", "energy_meV_per_magnetic_atom": 7.2}]}, "ground_state": {"method": "r²SCAN", "program": "dft", "energy_above_hull_meV_per_atom": 0}, "notes_on_the_results": {"notes": ["By their coarse meshes of k-points, the list's energies can be several meV off.", "The polarisation is averaged over about 0.1 eV, and is negative since it favours the minority spin.", "The magnetic order is undecided, since a rougher run with opposed spins, which are slight within the atomic spheres, ended near or below parallel spins and wasn't followed up. The values are for the lowest of the other states. DFT often gives a metal weak moments that the real one lacks, so this one's may not be real.", "No state is clearly lower than this one, of those found from eight collinear starts. The list's distances and energies, per Ni, are from rougher runs with fewer k-points, on the structure relaxed from parallel spins. With the full k-points, and relaxed only where that promised a gain, the best other state lies 6.8 meV per Ni higher. Most of the moment lies outside the spheres of the atoms that count as magnetic, so these energies aren't couplings between those atoms' spins. One rougher run, whose opposed spins are slight within the atomic spheres, ended 3.0 meV per Ni above parallel spins, and isn't counted among the other states. So parallel spins may lead by less or not at all."]}}